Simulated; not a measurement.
{"formula": "Mn3Sn", "space_group": "P6_3/mmc", "property": "relaxed structure and ground state", "method": {"name": "vdW-DF3-opt2", "program": "VASP 6.6.1", "in_general": "The crystal is relaxed with density functional theory in VASP, a plane-wave PAW code, using vdW-DF3-opt2, a nonlocal van der Waals functional, with spin. DFT starts from a learned potential's guess (PET-MAD or PET-OMat) where that lies near the starting structure, and from the starting structure too where the guess goes far. A few collinear magnetic orders are tried wherever a moment survives, and the relaxation keeps the starting symmetry unless such an order lowers it. All this is at 0 K, for perfectly ordered crystals, without zero-point energy, spin–orbit coupling or a Hubbard U. VASP gives the energies, forces and stresses, and our own optimiser moves the atoms and the cell, with the stress corrected for the finite cutoff.", "caveats": ["This functional's exchange is a GGA's, which makes a magnetic insulator's gap far too narrow, or closes it. In our test rev-vdW-DF2 gave NiCl₂ 1.0 eV, where HSE06 gave 4.2.", "Real crystals have a little extra Mn on the Sn sites. This is the ideal Mn₃Sn."]}, "notes": ["This functional's exchange is a GGA's, which makes a magnetic insulator's gap far too narrow, or closes it. In our test rev-vdW-DF2 gave NiCl₂ 1.0 eV, where HSE06 gave 4.2."], "values": {"volume_Å3_per_atom": 13.85, "density_g_per_cm3": 8.5, "formation_energy_eV_per_atom": 0.104, "band_gap_eV": 0.0, "magnetic_order": "antiferromagnetic", "net_spin_moment_μB_per_formula_unit": 0.0, "largest_atomic_spin_moment_μB": 2.37}, "structure": {"cell": {"a": 5.439, "c": 4.323}, "sites": [["Mn", "6h", 0.8461, 0.6922, 0.25], ["Sn", "2c", "1/3", "2/3", 0.25]], "relaxed_in": "vdW-DF3-opt2", "starting_structure": "a measured one from the Crystallography Open Database", "before_relaxation": {"space_group": "P6_3/mmc", "cell": {"a": 5.67, "c": 4.53}, "sites": [["Mn", "6h", 0.833, 0.666, 0.25], ["Sn", "2c", "1/3", "2/3", 0.25]]}}, "measured": ["Measured at an unlisted temperature: a = 5.670 Å and c = 4.530 Å (Transactions of the Metallurgical Society of AIME 242, 1661, 1968; COD 1522909). The relaxed volume is 12.2% smaller. In the measured cell, the relaxed fractional coordinates put every atom within 0.13 Å of its measured place."], "notes_on_the_results": {"notes": ["Relaxed Mn₃Sn: space group P6_3/mmc, 8 atoms in the primitive cell, 13.85 Å³ per atom, 8.50 g/cm³", "Neighbours: Mn has 8 Mn (2 at 2.51, 4 at 2.60 and 2 at 2.93 Å) and 4 Sn (2 at 2.72 and 2 at 2.74 Å) [anticuboctahedron]. Sn has 12 Mn (6 at 2.72 and 6 at 2.74 Å) [anticuboctahedron]. The shortest Sn–Sn distance is 3.81 Å.", "DFT ends in this structure both from the starting structure and from a learned potential's guess.", "Formation energy: 0.104 eV per atom, from antiferromagnetic fcc Mn (space group Fm-3m, not its usual form) and white Sn (space group I4_1/amd; vdW-DF3-opt2 puts this form 13 meV per atom lower than grey Sn).", "Magnetism: antiferromagnetic, with no net moment. Spins are parallel out to 2.51 Å, and opposed in all of the Mn–Mn pairs at 2.60 Å and in 2/3 at 2.93 Å. The moments within atomic spheres, whose radii are about 0.4 of each atom's shortest bond and so grow with it, are Mn ±2.37 and ±2.14 μB.", "This is the lowest state found from 20 collinear starts. On the structure relaxed from parallel spins, rougher runs with fewer k-points give the states these energies in meV per Mn, by the share of Mn–Mn pairs that are opposed: none at 2.45 Å, all at 2.56 Å and none at 2.96 Å, −36; this order (none at 2.45 Å, all at 2.56 Å and 2/3 at 2.96 Å), −28; none at 2.45 Å, half at 2.56 Å and none at 2.96 Å, −13.7; 1/3 at 2.45 Å, 1/3 at 2.56 Å and 1/3 at 2.96 Å, −9.5; parallel (1.7 μB on Mn), 0. With each relaxed and with the full k-points, this state lies 39 meV per Mn below parallel spins. The order that is lowest in the list ends 1.3 meV per Mn above this one. The list leaves out further states, from −5.9 up.", "This order strains the crystal by up to 0.2% and shifts atoms by up to 0.03 Å, which is averaged out in the structure above.", "Band gap (vdW-DF3-opt2): none, so it is a metal. The density of states at the Fermi level, averaged over about 0.1 eV, is 0.35 per eV per atom."]}, "run_times": {"this_calculation": ["VASP, vdW-DF3-opt2 single point, 20 runs (8 atoms): from 37 s (80 k-points, spin-polarised, light settings) to 6.5 min (640 k-points, spin-polarised) on 16 vCPUs, summing to 48 min.", "VASP, vdW-DF3-opt2 single point, 11 runs (16 atoms, spin-polarised): from 3.9 min (144 k-points, light settings) to 12 min (320 k-points) on 32 vCPUs, summing to 69 min.", "The learned potential PET-OMat, finite-difference Hessian to precondition DFT's relaxation, 8 runs: from 8 s (8 atoms) to 14 s (16 atoms) on 4 vCPUs (Intel Xeon), summing to 84 s.", "VASP, vdW-DF3-opt2 relaxation, 5 runs (8 atoms, spin-polarised): from 6.7 min (252 k-points, 4 steps) to 41 min (252 k-points, 6 steps) on 16 vCPUs (AMD EPYC), summing to 72 min.", "VASP, vdW-DF3-opt2 relaxation, 3 runs (16 atoms, spin-polarised): from 17 min (144 k-points, 5 steps) to 35 min (108 k-points, 6 steps) on 32 vCPUs, summing to 79 min.", "VASP, vdW-DF3-opt2 single point with band energies (16 atoms, 320 k-points, bands at 120 k-points, spin-polarised): 27 min on 32 vCPUs (Intel Xeon).", "Together these used 125 vCPU-hours."]}}